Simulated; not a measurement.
{"step": "CH3C(CH2)CH2* + O* → CH3C(CH)CH2* + OH*", "face": "W(110)", "about": "Part of a network of reactions for the thermal atomic layer deposition of W on itself. The slab was cut from the crystal at rev-vdW-DF2's lattice (a = 3.172 Å), and is 6.7 Å thick, with its lowest 50% of atoms held. In rev-vdW-DF2's tests of this slab with Cl, CO and an adatom, a finer k-mesh than the energies' moved an energy of adsorption by up to 0.04 eV (2.1%), a wider cell (where the site was the same) by 0.010 eV (0.5%), and more held layers by 0.02 eV (0.8%), where the percentages are of those energies' mean size.", "method": "Plane-wave PAW DFT in our DFT code. rev-vdW-DF2 made the structures and vibrations, from starts that learned potentials proposed, and r²SCAN+rVV10, optB88-vdW and RPBE are single points on those structures. optB88-vdW is close kin to rev-vdW-DF2, so their agreement shows little, and RPBE has no dispersion, so it binds large fragments too weakly. A star marks what is adsorbed. Each fragment is alone in its cell on a clean face, where a film that grows is crowded and rough. Energies are electronic, with no zero-point energy unless they say so. The slab is W64, with its lowest 32 atoms held, in a cell of 1.14 nm² by 25 Å, with a dipole correction. Its k-mesh is 3×3 for structures and 3×3 for energies, which are extrapolated from a Gaussian smearing of 0.2 eV. Each energy had a search for lower electronic states. rev-vdW-DF2's also tested for a magnet, and the other methods have spin only where it found one. Wavenumbers are with the slab held still, so by the reduced mass the stretch of a bond to one of its atoms is too low, by up to about half where that atom is much the lighter. Reactants and products are each at their lowest found, and apart, from runs that aren't among those timed here. Atoms count as bonded within 1.22 times the sum of their covalent radii plus 0.1 Å, and hollows of different stacking aren't told apart.", "search": "The learned potential PET-MAD began 18 scans and 40 guesses with the bonds half made, and refined the lowest, which it also tried at 24 other places. Another learned potential climbed from 32 copies of the lowest tops. DFT tried 3 of the lowest paths, and a lower one may exist. Moves between sites and conformers are taken to be faster than the step. One calculator jumped between all these structures, which is the likely cause of any warning on its trajectory's energy.", "known_errors": ["Against 15 barriers of small molecules on Ru, Rh, Ir and NiAl, derived from measurements (three are those of functionals that match molecular beams, one of them RPBE), the mean absolute error was 0.41 eV (46% of the mean size) in rev-vdW-DF2, 0.50 (55%) in r²SCAN+rVV10, 0.35 (39%) in optB88-vdW and 0.16 (18%) in RPBE. On average rev-vdW-DF2 put the 7 from the gas 0.56 eV (77%) too low, the 5 splittings on the surface 0.29 eV (31%) too low and the 3 recombinations 0.28 eV (22%) too high. In rev-vdW-DF2, 29 differences between them of over 0.2 eV (0.87 on average) were 58% off, and 86% had the right sign. So rev-vdW-DF2 missed our pass mark (0.2 eV and 25%, with differences under 50% off and 85% right in sign). RPBE met it. Trends between faces are barely tested. No measured case had a halogen, a precursor or a large ligand, or was on Mo or a silicide.", "A random 162 steps were searched again on PET-MAD alone, about three times as hard and from another seed. In rev-vdW-DF2 its top was over 0.1 eV lower (about 14% of a typical barrier) in 24, and that much higher in 11. Only 10 of the lower ones were converged saddles that lead to the products, and those were at most 0.5 eV lower.", "As a test of the program alone, VASP made r²SCAN+rVV10 single points on the same structures for 1099 steps of smaller fragments without spin. Its barriers differed from our DFT code's by a mean 0.004 eV (0.6% of their mean size), and by at most 0.03."], "outcome": "The top is a saddle that was converged on DFT's forces, with a negative curvature along its mode. DFT relaxations from its two sides gave the structures before and after it. Those could stop at 0.05 eV/Å, so either may be a shelf and no true minimum.", "top_above_the_reactants_eV": {"rev-vdW-DF2": 1.39, "r²SCAN+rVV10": 1.49, "optB88-vdW": 1.45, "RPBE": 1.44, "range": "0.10 eV, 7% of their mean size (0.10 eV without RPBE)"}, "reaction_energy_eV": {"rev-vdW-DF2": 0.8, "r²SCAN+rVV10": 0.84, "optB88-vdW": 0.79, "RPBE": 0.8, "range": "0.05 eV, 6% of their mean size (0.05 eV without RPBE)", "signs": "agree"}, "rates": {"about": "By transition-state theory, at kT/h over the highest in free energy of the top and the two sides, with no tunnelling, diffusion or count of equivalent paths. Where two fragments meet, a constant is per site, and is to be multiplied by both coverages. The adsorbate's atoms vibrate harmonically on a rigid slab, with imaginary modes and those under 50 cm⁻¹ raised to that, which understates the entropy of what is loosely bound.", "°C": [200, 300, 400], "forward": {"rev-vdW-DF2_zero_point_change_to_the_top_eV": -0.13, "rev-vdW-DF2_prefactor_over_the_top_at_300_°C_per_s": "8.0e+12", "log10_rate_constant_per_s": {"rev-vdW-DF2": [-0.7, 1.8, 3.5], "r²SCAN+rVV10": [-1.7, 0.9, 2.7], "optB88-vdW": [-1.2, 1.3, 3.1], "RPBE": [-1.1, 1.4, 3.1], "range": [1.0, 0.9, 0.8], "range_without_RPBE": [1.0, 0.9, 0.8]}}, "backward": {"rev-vdW-DF2_zero_point_change_to_the_top_eV": -0.14, "rev-vdW-DF2_prefactor_over_the_top_at_300_°C_per_s": "4.7e+12", "log10_rate_constant_per_s": {"rev-vdW-DF2": [7.8, 8.7, 9.3], "r²SCAN+rVV10": [7.3, 8.2, 8.9], "optB88-vdW": [7.2, 8.2, 8.8], "RPBE": [7.4, 8.3, 9.0], "range": [0.6, 0.5, 0.5], "range_without_RPBE": [0.6, 0.5, 0.5]}}}, "in_rev-vdW-DF2": {"apart": {"CH3C(CH2)CH2*": "C to 3 W; H to 1 W (×2); C to 1 W; C to 2 W", "O*": "O to 3 W", "CH3C(CH)CH2*": "C to 3 W; H to 1 W (×2); C to 1 W; C to 2 W", "OH*": "O to 3 W"}, "along_the_path": {"before": {"eV_against_the_top_on_the_structures_mesh": -1.28, "parting_C1–H2_Å": 1.13, "forming_H2–O12_Å": 2.35, "bonded": "C to 2 W; C to 1 W; C to 3 W; H to 1 W; O to 3 W"}, "top": {"eV_against_the_top_on_the_structures_mesh": 0.0, "parting_C1–H2_Å": 1.57, "forming_H2–O12_Å": 1.22, "bonded": "C to 3 W (×2); H to 1 W (×2); C to 1 W; O to 3 W"}, "after": {"eV_against_the_top_on_the_structures_mesh": -0.44, "parting_C1–H2_Å": 2.78, "forming_H2–O12_Å": 0.98, "bonded": "C to 3 W (×2); C to 1 W; H to 1 W; O to 3 W"}}, "at_the_top": {"bonds_to_the_slab_Å": {"C1–W(s)": [2.23, 2.29, 2.66], "H2–W(s)": [2.0], "C4–W(s)": [2.21], "C5–W(s)": [2.38, 2.4, 2.4], "H6–W(s)": [2.03], "O12–W(s)": [2.15, 2.16, 2.2]}, "own_bonds_Å": {"C1–C4": 1.45, "C4–C5": 1.48, "C5–H6": 1.17, "C4–C8": 1.5, "H2–O12": 1.22}, "bader_charge_e": -1.91, "bader_charges_e": {"C1": -0.65, "C4": -0.14, "C5": -0.47, "C8": 0.04, "O12": -1.13}, "work_function_eV": {"clean": 5.02, "with_it": 4.39}, "d_band_centre_of_the_bonded_atoms_when_clean_eV": 0.0, "largest_move_of_a_slab_atom_Å": 0.1, "wavenumbers_cm-1": "1399i 124 150 211 238 265 289 332 347 410 465 488 504 567 659 760 802 965 991 1001 1013 1114 1116 1207 1275 1333 1354 1424 1427 1500 2218 2713 2773 2913 2980 3012", "structure_Å": "C1 0.00 0.00 1.72; H2 0.53 -1.47 1.89; H3 0.95 0.36 2.20; C4 -1.17 0.70 2.23; C5 -2.48 0.20 1.74; H6 -2.60 -0.94 1.98; H7 -3.33 0.72 2.25; C8 -1.10 1.65 3.39; H9 -1.16 1.10 4.34; H10 -1.93 2.38 3.36; H11 -0.16 2.21 3.37; O12 1.25 -2.33 1.42; W(s) 1.70 1.13 0.02; W(s) -1.08 1.17 0.08; W(s) -0.13 -1.44 0.01; W(s) -3.84 1.17 0.01; W(s) -2.84 -1.43 0.02; W(s) 2.68 -1.48 0.05; W(s) 0.80 -4.02 0.08"}}, "run_times": ["a search for a fragment's poses with the learned potential PET-MAD (75 atoms): 316 s on 16 vCPUs (AMD EPYC).", "a search for a step's saddles with the learned potential PET-MAD (76 atoms): 1,389 s on 16 vCPUs (Intel Xeon).", "rev-vdW-DF2 search for a saddle and its ends in our DFT code, with the learned potential PET-MAD choosing the steps (76 atoms): 1,404 s on 16 vCPUs (AMD EPYC).", "rev-vdW-DF2 relaxation of a slab in our DFT code (64 atoms): 78 s on 16 vCPUs (Intel Xeon).", "rev-vdW-DF2 single point on a slab in our DFT code, with a search for lower electronic states, 3 runs (64 to 76 atoms): 122 to 891 s each on 16 vCPUs (AMD EPYC, Intel Xeon).", "r²SCAN+rVV10 single point on a slab in our DFT code, with a search for lower electronic states, 2 runs (64 to 76 atoms): 146 to 151 s each on 16 vCPUs (AMD EPYC).", "optB88-vdW single point on a slab in our DFT code, with a search for lower electronic states, 2 runs (64 to 76 atoms): 45 to 67 s each on 16 vCPUs (AMD EPYC, Intel Xeon).", "RPBE single point on a slab in our DFT code, with a search for lower electronic states, 2 runs (64 to 76 atoms): 29 to 43 s each on 16 vCPUs (AMD EPYC).", "searches for saddles and their ends with a learned potential, and not DFT (76 atoms): 7 s on one shared H100.", "rev-vdW-DF2 force constants of an adsorbate by finite differences in our DFT code, 2 runs (76 atoms): 1,232 to 2,228 s each on 16 vCPUs (AMD EPYC, Intel Xeon)."]}